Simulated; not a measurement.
{"formula": "C20H42S2", "space_group": "P-1", "property": "effective masses", "method": {"name": "r²SCAN+rVV10 without spin–orbit coupling or phonons, as the bare bands' conductivity masses, averaged over each edge's carriers at 300 K", "program": "The DFT code and BoltzTraP2 26.3.1"}, "notes": ["A carrier's mass is the harmonic mean over directions.", "The distance to the next band is the least at one k-point, among the states within 0.1 eV of the edge.", "A density-of-states mass gives the effective density of states at 300 K, and can lie under the conductivity mass where a band isn't parabolic.", "Values are capped at 50 mₑ. A heavier mass is only rough, and the interpolation's noise can make it far too light.", "Coordinates of k are in the reciprocal axes of the conventional cell.", "The remaining notes are on the crystal's structure and ground state.", "In a crystal of molecules, the gap in r²SCAN+rVV10 was typically 35 to 45% narrower than by G₀W₀ in our tests."], "caution": "Some of these results are doubtful; see the notes after them.", "structure": {"cell": {"a": 3.978, "b": 5.195, "c": 23.574, "alpha": 86.84, "beta": 87, "gamma": 87.79}, "sites": [["C", "2i", 0.0284, 0.4631, 0.1408], ["C", "2i", 0.0458, 0.3716, 0.487], ["C", "2i", 0.08, 0.2811, 0.8338], ["C", "2i", 0.1702, 0.5031, 0.08], ["C", "2i", 0.1954, 0.4002, 0.4263], ["C", "2i", 0.2266, 0.3125, 0.7729], ["C", "2i", 0.2871, 0.1433, 0.4004], ["C", "2i", 0.3225, 0.056, 0.747], ["C", "2i", 0.4364, 0.1719, 0.3396], ["C", "2i", 0.471, 0.0849, 0.6863], ["H", "2i", 0.0197, 0.4108, 0.9479], ["H", "2i", 0.0158, 0.5097, 0.3996], ["H", "2i", 0.0435, 0.4192, 0.7464], ["H", "2i", 0.1373, 0.8432, 0.165], ["H", "2i", 0.1786, 0.7453, 0.5121], ["H", "2i", 0.1852, 0.6646, 0.8582], ["H", "2i", 0.0672, 0.0776, 0.0525], ["H", "2i", 0.0629, 0.0263, 0.4013], ["H", "2i", 0.1001, 0.937, 0.7481], ["H", "2i", 0.2189, 0.363, 0.1668], ["H", "2i", 0.2253, 0.2619, 0.5137], ["H", "2i", 0.2652, 0.1781, 0.8604], ["H", "2i", 0.2563, 0.281, 0.313], ["H", "2i", 0.2904, 0.1937, 0.6597], ["H", "2i", 0.3791, 0.6345, 0.0777], ["H", "2i", 0.4197, 0.5171, 0.4254], ["H", "2i", 0.4482, 0.4323, 0.7716], ["H", "2i", 0.3053, 0.7975, 0.3148], ["H", "2i", 0.3397, 0.7107, 0.6613], ["H", "2i", 0.4669, 0.0338, 0.427], ["H", "2i", 0.5039, 0.9487, 0.7738], ["S", "2i", 0.3504, 0.2128, 0.0487]], "relaxed_in": "r²SCAN+rVV10", "starting_structure": "a measured one from the Crystallography Open Database"}, "values": {"electron_mass_mₑ": 2.2, "electron_masses_by_direction_mₑ": {"at 15° from a": 1.1, "at 15° from the normal to the ac plane": 2.4, "normal to the ab plane": "over 50"}, "electron_density_of_states_mass_mₑ": 2.6, "effective_density_of_conduction_states_at_300_K_per_cm3": 1e+20, "conduction_bottom_at": "Γ", "distance_to_the_next_conduction_band_eV": 0.19, "hole_mass_mₑ": 5.7, "hole_masses_by_direction_mₑ": {"at 15° from b": 3.2, "at 15° from the normal to the bc plane": 4.7, "normal to the ab plane": "over 50"}, "hole_density_of_states_mass_mₑ": 3.4, "effective_density_of_valence_states_at_300_K_per_cm3": 1.6e+20, "valence_top_at": "zone-boundary point k = (0.5, 0.5, 0)", "distance_to_the_next_valence_band_eV": 0.5}, "ground_state": {"method": "r²SCAN+rVV10", "program": "dft", "energy_above_hull_meV_per_atom": 37, "magnetic_order": "none"}, "notes_on_the_results": {"notes": ["Electrons, whose edge lies at Γ: 1.05 mₑ at 15° from a, 2.42 at 15° from the normal to the ac plane and over 8000 normal to the ab plane, with a harmonic mean of 2.20. Their density-of-states mass, with all bands and valleys, is 2.55 mₑ. At the edge's own wavevector, the next band lies 0.46 eV higher. Among the states within 0.1 eV of the edge, that vertical distance falls to about 0.19 eV.", "Holes, whose edge lies at the zone-boundary point k = (0.5, 0.5, 0): 3.23 mₑ at 15° from b, 4.70 at 15° from the normal to the bc plane and 20000 normal to the ab plane, with a harmonic mean of 5.74. Their density-of-states mass, with all bands and valleys, is 3.41 mₑ. At the edge's own wavevector, the next band lies 0.60 eV lower. Among the states within 0.1 eV of the edge, that vertical distance falls to about 0.50 eV.", "The remaining notes are on the crystal's structure and ground state.", "Its volume ends 10% smaller than in the measured structure from which it began. The calculation leaves out thermal and zero-point expansion."], "on_the_method": {"known_error": "We have no test on crystals of molecules or on bands as narrow as its holes', whose masses depend strongly on the functional, and whose real carriers often hop as small polarons."}}, "run_times": {"this_property": ["r²SCAN+rVV10 single point with band energies, 6 runs (64 atoms, 24 k-points): from 7 s (bands at 1 k-point) to 45 s (bands at 320 k-points) on 16 vCPUs (AMD EPYC), summing to 2.6 min.", "BoltzTraP2, band interpolation and Boltzmann transport (64 atoms, 5 bands, 590 irreducible k-points): 5 s on 4 vCPUs (AMD EPYC).", "Together these used 42 vCPU-minutes."]}}